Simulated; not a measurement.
{"material": "amorphous Hf₂Si₂O₅N₂", "defect": "La in place of Hf", "method": "These results are calculated by density functional theory, in the hybrid HSE06 unless a key names another functional. The film is modelled by 6 periodic cells, with no surface, which were chosen from 12 for a low energy, a wide gap and few dangling bonds. First the learned potential PET-MAD-S 1.6 quenched them from the melt at about 70 K/ps, with springs to keep hot anions from pairing. r²SCAN then aged each by keeping whichever of over 100 local disturbances lowered it, and r²SCAN+rVV10 relaxed it to zero stress. Plain r²SCAN then relaxed its atoms once more. Each site is a random Hf atom of a cell. The film only relaxes about the defect, and isn't melted or annealed with it, so an impurity that was there during growth may be bonded otherwise. Our plane-wave PAW DFT code relaxed each charge at fixed volume and spin, first in r²SCAN (500 eV) from distorted starts and from the neighbouring charges' structures, and then in HSE06 (450 eV) from the best of those, at Γ. Spin–orbit coupling and zero-point motion are left out. Charged cells have Kumagai and Oba's correction, and vertical levels that of Gake et al., both in our own code, with the film's dielectric constants from perturbation theory in r²SCAN, at Γ in one to three of its cells.", "known_error": "In our tests, mostly on vacancies, H and main-group guests in oxides and nitrides, a site's thermodynamic level in HSE06 moved by 0.05 eV in VASP at the same structures (root mean square), by 0.2 in a cell four times as large, and by 0.2 with 60% more starts, which moved a mean of six sites by 0.1. Most hardly moved, and a few by 1 eV or more. Those starts moved HSE06's vertical levels by 0.4 eV, and formation energies in both HSE06 and r²SCAN by 0.2, apart from two sites in Si₃N₄. Where we compared them, HSE06's gaps of such cells lay from about 1.5 eV under measured ones (SiO₂ and AlN) to about 1 over (Nb₂O₅), so whether a level near an edge is in a real film's gap isn't settled.", "check_against_measurements": "We found no measured level of an identified defect in an amorphous nitride. In HSE06, eleven vertical levels in amorphous oxides were 0.9 eV from measured absorption, photoemission and detrapping energies (root mean square), which misses our bar of 0.6, though an absorption also has the attraction that these leave out. The error in a change was 1.2 eV, against 2.1 for predicting none. HSE06's thermodynamic levels in two silicate glasses failed against redox potentials in melts: under 80% of pairs were in order, and changes were worse than predicting none. A melt compensates each charge and these cells don't, and the errors follow the defect's charge, by about 1 eV for each unit.", "definitions": "A level is the Fermi level at which two relaxed charges are equal in energy, whatever barrier lies between them. A vertical level keeps the atoms of its first charge, and has no attraction between electron and hole. Each method's edges are its own highest filled and lowest empty levels of the same cell with nothing added. They can be tail states, and they and the film's own traps can lie on the miscoordinated atoms that a fast quench leaves. U is the level at which a charge gains an electron less that at which it loses one. It is given only at sites where every carrier is on or beside the defect, and the spin on the La changes in both steps with no bond between anions made or broken, so its mean needn't be the difference of the mean levels. A carrier counts as spread if under about half of it lies in a sphere of 15 atoms' volume. So small a cell can't hold a shallow, hydrogen-like state. A state with no unpaired electron is spin-restricted. Each method has its own state of each charge, which is the lowest that it found, except that one with a spread carrier has to be 0.7 eV lower to count, and one with a carrier trapped elsewhere 0.5 eV. Charges that weren't tried can be lower, as the film itself can trap further carriers. A bond is any contact within 0.45 Å of the covalent radii's sum that no third atom bridges at over 80°. Formation energies have the Fermi level at the method's own valence edge, and exchange atoms with double hcp La and hcp Hf. They leave out what the glass itself gained, where undoing the defect shows a gain. If the La held all the change, its formal valence would be the charge plus 4. An atom's spin or share is that in its Voronoi cell.", "charges_tried": ["0", "−1"], "site": "1 of 6", "place_angstrom": [5.56, 5.99, 1.09], "bonds_of_the_Hf_that_was_there_in_r2scan": "O at 1.95, O at 2.09, N at 2.13, O at 2.17, O at 2.25, O at 2.37, O at 2.42 Å", "the_host_cells_atoms_by_number_of_bonds_in_r2scan": {"Hf": {"5": 2, "6": 12, "7": 4, "8": 2}, "N": {"3": 13, "4": 7}, "O": {"2": 14, "3": 32, "4": 4}, "Si": {"4": 19, "5": 1}}, "structure_before_relaxing_made_from_the_r2scan_host": {"lattice_angstrom": [[10.863, -0.011, -0.057], [-0.015, 11.334, -0.1], [-0.055, -0.101, 10.907]], "positions_angstrom": {"Hf1": [10.49, 3.2, 0.88], "Hf2": [9.52, 10.22, 4.13], "Hf3": [1.74, 9.05, 3.22], "Hf4": [0.62, 1.36, 3.34], "Hf5": [0.44, 8.53, 8.6], "Hf6": [5.23, 2.88, 7.37], "Hf7": [8.93, 10.75, 7.78], "Hf8": [5.59, 2.89, 0.11], "Hf9": [8.07, 7.49, 9.51], "Hf10": [2.62, 6.98, -0.05], "Hf11": [9.38, 11.02, 0.49], "Hf12": [0.85, 6.94, 5.87], "Hf13": [4.26, 0.03, 8.98], "Hf14": [10.67, 5.39, 9.51], "Hf15": [6.47, 11.1, 5.69], "Hf16": [3.27, 2.99, 2.27], "Hf17": [4.59, 8.29, 8.82], "Hf18": [2.56, 3.46, 9.36], "Hf19": [7.2, 9.18, 2.26], "N20": [7.0, 2.75, 9.11], "N21": [5.1, 4.14, 2.03], "N22": [2.23, 5.58, 9.17], "N23": [4.67, 9.85, 10.13], "N24": [9.68, 6.85, 2.06], "N25": [2.04, 5.26, 6.29], "N26": [10.22, 7.36, 10.27], "N27": [6.91, 11.38, 7.78], "N28": [9.02, 3.53, 5.25], "N29": [5.99, 0.71, 10.44], "N30": [1.25, 2.93, 7.61], "N31": [9.37, 4.76, 0.18], "N32": [6.93, 4.03, 6.92], "N33": [4.03, 9.88, 7.51], "N34": [10.29, 5.86, 4.64], "N35": [5.71, 10.43, 1.79], "N36": [9.92, 0.91, 4.51], "N37": [3.99, 7.01, 7.16], "N38": [10.77, 8.49, 4.27], "N39": [1.44, 8.73, 6.78], "O40": [5.97, 8.06, 5.44], "O41": [4.52, 6.98, 10.51], "O42": [7.49, 5.12, 2.25], "O43": [2.63, 1.54, 3.88], "O44": [8.59, 0.45, 9.8], "O45": [7.48, 9.78, 0.13], "O46": [3.98, 4.35, 7.9], "O47": [4.36, 6.35, 4.48], "O48": [6.58, 3.48, 4.19], "O49": [6.21, 7.43, 2.85], "O50": [7.31, 10.29, 3.91], "O51": [8.21, 5.63, 8.79], "O52": [10.8, 1.52, 9.41], "O53": [7.52, 6.92, 0.5], "O54": [7.28, 5.79, 4.95], "O55": [7.12, 2.6, 1.53], "O56": [4.32, 2.18, 9.01], "O57": [5.87, 4.69, 10.51], "O58": [2.36, 0.46, 9.53], "O59": [0.76, 3.68, 10.27], "O60": [2.21, 8.35, 9.6], "O61": [2.5, 11.21, 5.72], "O62": [3.27, 2.7, 5.91], "O63": [0.99, 5.91, 0.66], "O64": [4.84, 1.06, 6.47], "O65": [6.5, 8.06, 8.6], "O66": [8.31, 7.91, 4.08], "O67": [3.19, 10.23, 2.58], "O68": [10.83, 6.69, 7.71], "O69": [9.93, 1.3, 1.49], "O70": [3.46, 3.32, 0.24], "O71": [1.38, 2.49, 1.76], "O72": [0.21, 10.65, 8.16], "O73": [9.12, 9.87, 2.11], "O74": [4.37, 1.33, 1.89], "O75": [9.16, 8.94, 8.51], "O76": [7.44, 1.4, 5.53], "O77": [3.6, 6.52, 1.88], "O78": [3.47, 8.83, 5.09], "O79": [0.75, 3.29, 4.92], "O80": [4.76, 11.59, 4.2], "O81": [8.56, 10.22, 5.97], "O82": [10.22, 3.71, 2.81], "O83": [2.68, 4.52, 3.42], "O84": [9.56, 3.7, 8.35], "O85": [0.22, 10.55, 10.66], "O86": [1.2, 8.28, 1.44], "O87": [1.98, 7.05, 3.89], "O88": [0.59, 10.74, 3.11], "O89": [9.6, 1.49, 7.09], "Si90": [9.81, 7.2, 3.74], "Si91": [3.15, 6.04, 3.4], "Si92": [1.84, 3.57, 6.14], "Si93": [4.4, 7.53, 5.61], "Si94": [0.8, 0.15, 9.53], "Si95": [2.78, 9.71, 6.39], "Si96": [9.0, 1.84, 5.51], "Si97": [4.45, 11.24, 2.57], "Si98": [10.89, 7.21, 0.93], "Si99": [6.84, 7.2, 4.36], "Si100": [6.62, 3.7, 2.58], "Si101": [10.59, 2.44, 8.05], "Si102": [8.58, 5.79, 1.21], "Si103": [3.05, 5.69, 7.61], "Si104": [5.96, 10.59, 0.13], "Si105": [7.14, 1.05, 9.25], "Si106": [7.87, 4.06, 8.36], "Si107": [10.3, 4.21, 4.35], "Si108": [3.53, 1.07, 5.26], "Si109": [7.45, 4.24, 5.35], "La110": [5.56, 5.99, 1.09]}}, "gap_in_hse06_ev": 4.63, "gap_in_r2scan_ev": 3.72, "levels": [{"charges": "0/−1", "above_valence_edge_in_hse06_ev": 0.98, "below_conduction_edge_in_hse06_ev": 3.66, "above_valence_edge_in_r2scan_ev": 0.53, "notes_on_hse06": ["Here a carrier lies mainly on the film's atoms beyond the defect's first neighbours at charge 0, in a trap that the film has anyway or that the defect made."]}], "states_in_hse06": [{"charge": "0", "unpaired_electrons": 1, "carriers": "some trapped elsewhere in the film", "lowest_of_the_charges_tried_at_fermi_levels": "below 0.98 eV", "formation_energy_in_r2scan_ev": 2.28, "bonds_of_the_added_La": "O at 2.34, O at 2.34, O at 2.35, O at 2.46, N at 2.46, O at 2.48, O at 2.62 Å", "atoms_with_most_spin": [{"atom": "N20", "spin": 0.49, "from_the_added_atom_angstrom": 4.6, "bonds": "Si at 1.72, Si at 1.74, Hf at 2.40 Å"}, {"atom": "O57", "spin": 0.39, "from_the_added_atom_angstrom": 2.3, "bonds": "Hf at 1.96, La at 2.34 Å"}], "unpaired_electrons_tried_in_either_method": [1], "starts": {"HSE06": 3, "r²SCAN": 12}, "largest_force_ev_per_angstrom": 0.015, "relaxed_positions_of_atoms_that_moved_over_0.15_angstrom": {"Hf1": [10.61, 2.86, 0.48], "Hf8": [5.47, 2.67, 0.37], "Hf9": [8.13, 7.55, 9.68], "Hf13": [4.35, -0.01, 8.85], "Hf17": [4.81, 8.24, 8.66], "N21": [5.07, 3.93, 2.14], "N23": [4.78, 9.8, 9.98], "N24": [9.77, 6.63, 2.18], "N31": [9.52, 4.51, 0.3], "N33": [4.18, 9.87, 7.34], "N34": [10.25, 5.88, 4.8], "O41": [4.46, 6.89, 10.16], "O42": [7.62, 4.85, 2.38], "O45": [7.53, 10.02, 0.12], "O48": [6.49, 3.49, 4.37], "O51": [8.28, 5.61, 9.01], "O53": [7.41, 7.57, 0.58], "O55": [7.04, 2.35, 1.77], "O57": [6.06, 4.21, 10.41], "O58": [2.41, 0.41, 9.39], "O59": [0.87, 3.67, 10.14], "O60": [2.09, 8.44, 9.67], "O65": [6.69, 8.01, 8.44], "O71": [1.24, 2.55, 1.81], "O74": [4.23, 1.25, 1.78], "O75": [9.18, 9.11, 8.75], "O77": [3.47, 6.65, 1.84], "O82": [10.04, 3.98, 2.83], "Si100": [6.59, 3.55, 2.74], "Si102": [9.17, 5.02, 1.84], "La110": [5.71, 6.03, 1.03]}}, {"charge": "−1", "unpaired_electrons": 0, "lowest_of_the_charges_tried_at_fermi_levels": "above 0.98 eV", "formation_energy_in_r2scan_ev": 2.81, "correction_included_in_hse06_ev": 0.21, "bonds_of_the_added_La": "O at 2.20, O at 2.36, O at 2.37, O at 2.45, N at 2.47, O at 2.48, O at 2.64 Å", "unpaired_electrons_tried_in_either_method": [0], "starts": {"HSE06": 1, "r²SCAN": 8}, "largest_force_ev_per_angstrom": 0.039, "relaxed_positions_of_atoms_that_moved_over_0.15_angstrom": {"Hf1": [10.63, 2.88, 0.5], "Hf9": [8.12, 7.49, 9.67], "Hf13": [4.35, 0.01, 8.87], "Hf17": [4.82, 8.27, 8.66], "N21": [5.1, 3.93, 2.07], "N23": [4.79, 9.83, 9.99], "N24": [9.77, 6.65, 2.18], "N31": [9.53, 4.53, 0.3], "N32": [6.97, 4.17, 6.97], "N33": [4.18, 9.88, 7.35], "N34": [10.25, 5.89, 4.8], "O41": [4.42, 6.99, 10.19], "O42": [7.63, 4.91, 2.37], "O45": [7.52, 10.09, 0.15], "O49": [6.25, 7.57, 3.0], "O51": [8.3, 5.57, 9.0], "O53": [7.43, 7.62, 0.58], "O55": [7.12, 2.46, 1.61], "O57": [5.84, 4.52, 10.38], "O59": [0.86, 3.68, 10.13], "O60": [2.05, 8.48, 9.69], "O65": [6.69, 7.98, 8.44], "O71": [1.26, 2.56, 1.82], "O74": [4.21, 1.22, 1.82], "O75": [9.16, 9.06, 8.74], "O77": [3.42, 6.68, 1.85], "O82": [10.04, 3.99, 2.83], "Si102": [9.17, 5.05, 1.84], "La110": [5.67, 6.12, 1.07]}}]}